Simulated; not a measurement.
{"formula": "BaNi2Ir", "space_group": "R-3m", "property": "plasma frequency and Fermi velocity", "method": {"name": "r²SCAN", "program": "The DFT code and BoltzTraP2 26.3.1", "known_error": "In our tests on 28 metals, its plasma frequencies missed the measured ones by 13% in the median and were mostly too high, most of all in the magnets Fe and FeSn, at 1.7 and 2.6 times the measured."}, "notes": ["BoltzTraP2 interpolated the bands from 264 irreducible k-points. The sums over the Fermi surface are at 300 K, without spin–orbit coupling. The plasma frequency is Drude's, unscreened. All electrons are taken to have one mean free path λ, which isn't calculated. Correlations that make electrons heavier are left out.", "These are the figures of the magnetic order that is given, and can change much with that order.", "The remaining notes are on the crystal's structure and ground state.", "The magnetic orders were compared without spin–orbit coupling, which is strong on Ir, and can change which is lowest."], "caution": "The crystal's structure or ground state is in some doubt; see the notes after the results.", "values": {"plasma_frequency_eV": 3.08, "rms_fermi_velocity_1e5_m_per_s": 2.21, "resistivity_times_mean_free_path_1e-16_ohm_m2": 19.1, "lowest_plasma_frequency_eV": 1.33, "highest_plasma_frequency_eV": 3.66, "resistivity_times_mean_free_path_along_best_axis_1e-16_ohm_m2": 13.5, "resistivity_times_mean_free_path_along_worst_axis_1e-16_ohm_m2": 111, "spin_polarisation_of_current_percent": 35}, "structure": {"cell": {"a": 4.202, "c": 16.267}, "sites": [["Ba", "3a", 0, 0, 0], ["Ni", "6c", 0, 0, 0.1803], ["Ir", "3b", 0, 0, 0.5]], "relaxed_in": "r²SCAN", "starting_structure": "a calculated one from the Alexandria database"}, "ground_state": {"method": "r²SCAN", "program": "dft", "energy_above_hull_meV_per_atom": 26, "magnetic_order": "ferromagnetic", "kind_of_order_is_decided_in_this_method": false}, "notes_on_the_results": {"notes": ["The plasma frequency is 3.66 eV in the ab plane and 1.33 along c, with a root mean square of 3.08.", "The resistivity times λ is 13.5 × 10⁻¹⁶ Ω m² in the ab plane and 111 along c, with a harmonic mean of 19.1.", "The mean plasma frequency is 2.54 eV for the majority spin and 1.75 eV for the minority spin, which add in squares. In these sums the two spins have 0.12 and 1.43 states per eV and atom, with root-mean-square velocities of 6.57 and 1.31 × 10⁵ m/s. With one relaxation time, the current's spin polarisation is 35%, in favour of the majority spin.", "The remaining notes are on the crystal's structure and ground state.", "The magnetic order is undecided, since the lowest states are too close to rank with confidence. DFT often gives a metal weak moments that the real one lacks, so this one's may not be real."]}, "run_times": {"this_property": ["r²SCAN single point with band energies, 3 runs (4 atoms, 2,704 k-points, spin-polarised): from 19 s (bands at 320 k-points) to 22 s (bands at 264 k-points) on 16 vCPUs (AMD EPYC), summing to 61 s.", "BoltzTraP2, band interpolation and Boltzmann transport, 2 runs (4 atoms, 7 bands): 19 s (133 irreducible k-points) and 21 s (264 irreducible k-points) on 4 vCPUs (AMD EPYC).", "Together these used 19 vCPU-minutes."]}}